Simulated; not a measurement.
{"formula": "Pd3Au2Al2", "space_group": "C2/m", "property": "Bader charges", "method": {"name": "r²SCAN, with Bader's analysis of the density", "program": "our DFT code", "known_error": "In our tests on over 100 crystals, our DFT code's and VASP's mean charges of an element differed by 0.01 e in the median, and by about 0.3 e at most, in perchlorates, where our DFT code's match a calculation with all the electrons."}, "notes": ["Sites are numbered by element in the order of the structure's list, and are given only where an element's atoms differ by 0.05 e or more.", "A Bader charge is not an oxidation state: in a salt it's usually smaller, and in an alloy it also counts how the atoms share the space.", "Our own script averages the atoms' charges, and gives any maximum of the density on a bond between two like atoms of a non-metal or metalloid to those atoms.", "Electrons between the atoms, as in an electride, count as an atom's unless the density has a maximum there.", "The values leave out spin–orbit coupling."], "values": {"mean_charges_e": {"Pd": -0.63, "Au": -1.01, "Al": 1.96}, "charges_of_unlike_sites_e": {"Pd1": -0.69, "Pd2": -0.6}, "mean_basin_volumes_Å3": {"Pd": 17.5, "Au": 22.0, "Al": 6.1}}, "structure": {"cell": {"a": 8.822, "b": 3.854, "c": 6.603, "beta": 104.42}, "sites": [["Pd", "2a", 0, 0, 0], ["Pd", "4i", 0.1317, 0, 0.4308], ["Au", "4i", 0.3866, 0, 0.2376], ["Al", "4i", 0.3191, 0, 0.8028]], "relaxed_in": "r²SCAN", "starting_structure": "a calculated one from the Alexandria database"}, "ground_state": {"method": "r²SCAN", "program": "our DFT code", "energy_above_hull_meV_per_atom": 77, "magnetic_order": "none"}, "run_times": {"this_property": ["Our DFT code, r²SCAN single point with Bader charges (7 atoms, 810 k-points): 38 s on 4 vCPUs (AMD EPYC)."]}}